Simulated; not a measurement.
{"formula": "Rb2NaVOF5", "space_group": "I4mm", "property": "lattice thermal conductivity", "of": {"temperature_K": 300}, "method": {"name": "the phonons' Boltzmann equation with three-phonon, four-phonon and isotope scattering but none by spins, and wave-like tunnelling between branches, on forces from r²SCAN+U", "program": "The DFT code, phono3py 4.13 and FourPhonon 1.3, with our own scripts for the force constants", "known_error": "In our test of r²SCAN near 300 K on 7 crystals with such strongly damped phonons, it was typically a factor of 1.4 from the measured value, and mostly too low. None of those was a metal or a magnet, or held hydrogen."}, "notes": ["The crystal is taken as perfectly ordered, and any mixing of its elements on one kind of site, as in a solid solution, would usually lower the conductivity, and greatly if their masses differ widely.", "The conductivity is a mean over directions, for the perfect lattice as it is at 0 K, whether or not that survives to this temperature.", "The force constants were fitted to the forces in 128 randomly displaced supercells, with Born charges found by perturbation theory with PBEsol+U, on the crystal as relaxed in that, with a U of 2.4 eV on V.", "The forces are those of the ferromagnetic state that was calculated, at 0 K. Heat that the spins carry is left out, and so is their scattering of phonons. That scattering would lower the lattice's part, above all where the spins are disordered. In our test at 300 K, MnF₂, MnO and MnTe, and NiO and Fe₂O₃ with a U, came out at 0.7 to 1.4 times their measured conductivities, but Cr₂O₃ at 3.4 times.", "The strongest bonds set the cubic forces' share, which says little of a loosely held atom.", "The carriers' medians are weighted by the heat that each mode carries, and that of the free path needn't be the product of the other two. These medians follow whichever modes still carry the heat, so more scattering can raise them.", "Branches are counted from the lowest at each wavevector.", "The phonons' mesh has 810 wavevectors, and a listed mode's share of the heat is that of all its equivalent wavevectors together. The modes nearest Γ also stand for the longer waves that the mesh misses, so their shares, and those of the lowest frequencies, depend on the mesh. The four-phonon rates are sampled at random, so the lifetime and share of a mode that is scattered mostly that way can be far off.", "Tunnelling between branches is in the conductivity, and is left out of the shares of the heat and of the medians.", "An element's sites are numbered in the order in which the structure lists them.", "The heat capacity and the diffusivity too are the vibrations' alone.", "Wavevectors q are in the reciprocal axes of the conventional cell.", "The remaining notes are on the crystal's structure and ground state.", "In our tests on five chlorides and bromides, the gap in r²SCAN with a U was up to 1.5 eV too narrow. We have tested no fluoride, whose gap may be several eV too narrow.", "r²SCAN+U can choose the wrong magnetic order, or give one to a crystal that really has none.", "A U can give moments to a compound with one d electron that really has none, as it does the metal SrVO₃, and VO₂, whose ions really pair."], "caution": "Some of these results are doubtful; see the notes after them.", "values": {"conductivity_W_per_m_K": 1.9, "conductivity_by_axis_W_per_m_K": {"a": 2.0, "b": 2.0, "c": 1.9}, "isotopically_pure_conductivity_W_per_m_K": 2.0, "conductivity_in_100_nm_grains_W_per_m_K": 1.5, "conductivity_by_axis_within_one_100_nm_grain_W_per_m_K": {"a": 1.6, "b": 1.6, "c": 1.5}, "frequency_below_which_heat_is_carried_in_100_nm_grains_cm-1": {"50%": 52, "90%": 146}, "percent_of_heat_by_the_lowest_three_branches_in_100_nm_grains": 81, "lattice_thermal_diffusivity_mm2_per_s": 0.81, "isochoric_heat_capacity_MJ_per_m3_K": 2.4, "heat_carriers": {"median_free_path_nm": 20, "median_speed_km_per_s": 2.4, "median_lifetime_ps": 7.8, "percent_of_heat_capacity_that_carries_half_the_heat": 0.75}, "frequency_below_which_heat_is_carried_cm-1": {"50%": 48, "90%": 124}, "percent_of_heat_by_frequency_cm-1": {"0 to 50": 52, "50 to 100": 35, "100 to 150": 5, "150 to 200": 0, "200 to 250": 2, "250 to 300": 1, "over 300": 4}, "percent_of_heat_by_branch": {"1": 25, "2": 27, "3": 33, "4": 0, "5": 0, "6": 2, "7 to 30": 12}, "modes_that_carry_the_most_heat": [{"branch": 3, "at": "q = (1/9, 0, 0)", "equivalent_wavevectors": 4, "frequency_cm-1": 29, "speed_km_per_s": 4.5, "lifetime_ps": 22, "percent_of_heat": 5.6}, {"branch": 3, "at": "q = (1/9, 0, 1/5)", "equivalent_wavevectors": 8, "frequency_cm-1": 45, "speed_km_per_s": 4.2, "lifetime_ps": 12, "percent_of_heat": 5.5}, {"branch": 3, "at": "q = (0, 0, 1/5)", "equivalent_wavevectors": 2, "frequency_cm-1": 36, "speed_km_per_s": 4.2, "lifetime_ps": 27, "percent_of_heat": 4.3}, {"branch": 3, "at": "q = (1/9, 1/9, 0)", "equivalent_wavevectors": 4, "frequency_cm-1": 40, "speed_km_per_s": 4.2, "lifetime_ps": 18, "percent_of_heat": 3.7}, {"branch": 3, "at": "q = (1/9, 1/9, 1/5)", "equivalent_wavevectors": 8, "frequency_cm-1": 52, "speed_km_per_s": 4.0, "lifetime_ps": 8.3, "percent_of_heat": 3.0}, {"branch": 2, "at": "q = (1/9, 0, 1/5)", "equivalent_wavevectors": 8, "frequency_cm-1": 26, "speed_km_per_s": 2.5, "lifetime_ps": 15, "percent_of_heat": 2.5}, {"branch": 3, "at": "q = (2/9, 1/9, 1/5)", "equivalent_wavevectors": 16, "frequency_cm-1": 68, "speed_km_per_s": 3.4, "lifetime_ps": 5.0, "percent_of_heat": 2.2}, {"branch": 1, "at": "q = (1/9, 1/9, 1/5)", "equivalent_wavevectors": 8, "frequency_cm-1": 30, "speed_km_per_s": 2.4, "lifetime_ps": 14, "percent_of_heat": 1.9}], "heat_capacity_weighted_anharmonic_linewidth_percent_of_frequency": 4.5, "cubic_forces_at_classical_thermal_displacements_percent_of_harmonic": 18, "four_phonon_percent_of_heat_carrying_phonons_scattering": 17, "tunnelling_percent_of_conductivity": 9}, "structure": {"cell": {"a": 5.979, "c": 8.342}, "sites": [["Rb", "4b", 0, 0.5, 0], ["Na", "2a", 0, 0, 0.2486], ["V", "2a", 0, 0, 0.7335], ["O", "2a", 0, 0, 0.5369], ["F", "2a", 0, 0, 0.9765], ["F", "8c", 0.229, 0.229, 0.7574]], "relaxed_in": "r²SCAN+U (U = 1 eV on V)", "starting_structure": "a calculated one from the Alexandria database"}, "ground_state": {"method": "r²SCAN+U", "program": "dft", "energy_above_hull_meV_per_atom": 0, "magnetic_order": "ferromagnetic", "kind_of_order_is_decided_in_this_method": false}, "notes_on_the_results": {"notes": ["The conductivity would be 24% higher without four-phonon scattering, and 1% lower in the relaxation-time approximation.", "Our own correction for the longest sound waves, which phono3py's mesh samples poorly, gives 13% of the conductivity.", "The grains' walls are taken to scatter every phonon. The conductivity in grains includes 0.18 W/(m K) of tunnelling, which was calculated again with the walls' scattering added to the modes' widths. The values by axis within one grain include tunnelling.", "Tunnelling isn't calculated again for the mean values without four-phonon scattering and with one isotope of each element, but is held at 0.18 W/(m K).", "By the fitted force constants, the lowest optical mode at Γ is 93 cm⁻¹, moving the atoms mostly perpendicular to c, with 91% of its kinetic energy on Rb; and the lowest mode of the waves that double the cell, at q = (1/2, 0, 1/2), is 66 cm⁻¹, moving the atoms mostly perpendicular to c, with 71% of its kinetic energy on Rb, 16% on F (14% on F2) and 11% on V. A mode can be low because its atoms are heavy, so these shares needn't show which atom is held most loosely.", "At 300 K its phonons are strongly damped. Heat then also shifts their frequencies, which is left out, and can change the value by a third or more.", "A separate calculation of its harmonic spectrum, by frozen waves, found no imaginary mode at its own wavevectors.", "The remaining notes are on the crystal's structure and ground state.", "The magnetic order is undecided, since the lowest states are too close to rank with confidence.", "The gap depends on the order: in r²SCAN+U and on the same k-points, another state, with opposed spins and no net moment, has a gap that is 0.10 eV wider."]}, "run_times": {"this_property": ["Drawing of randomly displaced supercells: 3 s on 4 vCPUs (AMD EPYC).", "r²SCAN+U single point, 84 runs (spin-polarised): from 12 s (50 atoms, 4 k-points) to 43 s (40 atoms, 2×2×2 k-mesh) on 16 vCPUs, summing to 30 min.", "r²SCAN+U single point, 48 runs (spin-polarised): from 21 s (30 atoms, 4 k-points) to 64 s (40 atoms, 4 k-points) on 4 vCPUs (Intel Xeon), summing to 32 min.", "PBEsol+U single point, 5 runs (10 atoms, spin-polarised): from 8 s (75 k-points, light settings) to 22 s (7×7×7 k-mesh) on 4 vCPUs (Intel Xeon), summing to 58 s.", "PBEsol+U search for the lowest filling of the orbitals, 2 runs (10 atoms, 16 k-points, spin-polarised, light settings): 5 s each on 4 vCPUs (Intel Xeon).", "PBEsol+U relaxation (10 atoms, 75 k-points, spin-polarised, 5 steps): 18 s on 4 vCPUs (Intel Xeon).", "PBEsol+U single point with band energies, 3 runs (10 atoms, 7×7×7 k-mesh, spin-polarised): from 27 s (bands at 15 k-points) to 40 s (bands at 60 k-points) on 4 vCPUs (Intel Xeon), summing to 99 s.", "PBEsol+U DFPT permittivity and Born charges with their ground state (10 atoms, 5×5×5 k-mesh, further k-points of its own for the field's response, spin-polarised): 25 s on 16 vCPUs (Intel Xeon).", "phono3py and FourPhonon, phonon Boltzmann transport with three-phonon scattering and randomly sampled four-phonon processes, after a fit of force constants to given forces (10 atoms, 810 three-phonon q-points): 2.2 min on 16 vCPUs (AMD EPYC).", "Together these used 11 vCPU-hours."]}}